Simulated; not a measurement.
{"formula": "HfCuGa", "space_group": "P6_3/mmc", "property": "surface energy and work function", "of": {"face": "(1 0 -1 0)", "termination": "CuGa, with 2 Hf at 1.21 Å beneath it as cut"}, "method": {"name": "r²SCAN on a slab", "program": "dft", "known_error": "In our r²SCAN tests, work functions were 0.2 eV too low on average and up to 0.7 (37 faces of 16 crystals), and five elements' mean surface energies within 21% of measurement; compounds' are untested."}, "notes": ["The surface stress is rough: in our test on one face of a metal, it went from 0.8 to 1.9 N/m with the mesh and the thickness.", "The cut breaks 15.2 Cu–Ga (2.42 Å), 15.2 Hf–Cu (2.89 Å) and 15.2 Hf–Ga (2.89 Å) bonds per nm², for the two new faces together.", "The slab is bare and stoichiometric. A learned potential (PET-OMat) chose its cut and starting positions, from which r²SCAN relaxed it, with its middle held. A reconstruction may have been missed, and no other thickness was tried.", "The values leave out spin–orbit coupling.", "The remaining notes are on the crystal's structure and ground state.", "A real form can lie above another if it is made at high pressure or temperature. DFT can also misrank two forms, as r²SCAN puts rutile above anatase, and hcp Co above bcc."], "caution": "Some of these results are doubtful; see the notes after them.", "structure": {"cell": {"a": 4.194, "c": 6.29}, "sites": [["Hf", "2a", 0, 0, 0], ["Cu", "2c", "1/3", "2/3", 0.25], ["Ga", "2d", "1/3", "2/3", 0.75]], "relaxed_in": "r²SCAN", "starting_structure": "a calculated one from the Materials Project", "slab": {"atoms": 24, "thickness_A": 14.5, "surface_cell": {"a": 4.19, "b": 6.29, "gamma": 90.0}}}, "values": {"surface_energy_J_per_m2": 2.1, "work_function_eV": 4.95, "tensile_surface_stress_averaged_over_directions_N_per_m": 3.4, "outer_atoms_move_out_from_slab_middle_A": {"Cu": -0.03, "Ga": 0.07}}, "ground_state": {"method": "r²SCAN", "program": "dft", "energy_above_hull_meV_per_atom": 44, "magnetic_order": "none"}, "notes_on_the_results": {"notes": ["Relaxed in a learned potential, the crystal itself gains a little by distorting, which may have lowered this surface energy by up to 0.11 J/m².", "The remaining notes are on the crystal's structure and ground state.", "The crystal lies 44 meV per atom above another structure of this formula, one from Alexandria in space group P6_3mc."]}, "run_times": {"this_property": ["The learned potential PET-OMat, first guess at the structure, which DFT may not use (6 atoms): 6 s on 4 vCPUs (Intel Xeon).", "The learned potential PET-OMat, screening and relaxations of candidate slabs, 3 runs (at most 112 atoms): from 27 s (1 face) to 4.5 min (13 faces) on 16 vCPUs (AMD EPYC), summing to 6.0 min.", "r²SCAN relaxation in a fixed cell, 2 runs (cell with vacuum): 39 s (12 atoms, 81 k-points, 5 steps) and 1.9 min (30 atoms, 36 k-points, 6 steps) on 4 vCPUs (Intel Xeon 6975P-C).", "r²SCAN single point (30 atoms, 78 k-points, cell with vacuum): 63 s on 16 vCPUs (Intel Xeon).", "r²SCAN single point, 3 runs: from 9 s (6 atoms, 1,859 k-points) to 46 s (6 atoms, 2,184 k-points) on 4 vCPUs, summing to 85 s.", "r²SCAN relaxation in a fixed cell, 2 runs (24 atoms, cell with vacuum): 37 s (54 k-points, 4 steps) and 43 s (45 k-points, 5 steps) on 16 vCPUs (AMD EPYC).", "r²SCAN single point, 3 runs: from 34 s (12 atoms, 1,144 k-points) to 39 s (24 atoms, 117 k-points, cell with vacuum) on 16 vCPUs (AMD EPYC), summing to 1.8 min.", "r²SCAN single point (6 atoms, 2,106 k-points): 44 s on 4 vCPUs (AMD EPYC).", "Together these used 3.0 vCPU-hours.", "These runs were for 4 cuts of its faces together."]}}